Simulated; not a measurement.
{"formula": "Ba2MgFe2B2P4O18", "space_group": "P1", "property": "relaxed structure and formation energy", "method": {"name": "r²SCAN+U (U = 2.5 eV on Fe)", "program": "dft", "known_error": "On oxides and halides with a U in our tests, it missed measured formation enthalpies by 0.03 eV per atom and volumes by 1% on average. Its competing phases and elements may have used any of our builds. Put on one zero, their energies agreed within 0.13 meV per atom in nine of ten, but about one magnetic run in fifty ended in another state."}, "notes": ["A learned potential took the relaxation's first steps, and DFT finished it. No distortion of lower symmetry was looked for, except any that an order of spins or orbitals brings, so the crystal may be unstable against one.", "The hull is built from a list of measured and predicted phases of these elements, in the same method. Most of those were relaxed by a learned potential and then loosely by DFT, which in a few left the potential's cell as it was.", "The energies of the metals with a U, and of O₂, F₂ and Cl₂, each have a shift that is fitted to measured formation enthalpies.", "A label such as Ba1 counts that element's sites, in the structure's order.", "Our list of phases has no other structure of this formula, so none was compared.", "The relaxed crystal is itself among the listed phases, one from the Materials Project.", "In our tests on oxides, the gap in r²SCAN with a U missed measured ones by 0.5 eV on average, and was about as often too wide as too narrow.", "r²SCAN+U can choose the wrong magnetic order, or give one to a crystal that really has none."], "caution": "Some of these results are doubtful; see the notes after them.", "structure": {"cell": {"a": 5.329, "b": 8.154, "c": 8.214, "alpha": 89.59, "beta": 87.66, "gamma": 80.48}, "sites": [["Ba", "1a", 0, 0, 0], ["Ba", "1a", 0.4444, 0.2388, 0.6248], ["Mg", "1a", 0.4607, 0.3186, 0.102], ["Fe", "1a", 0.2207, 0.6213, 0.3102], ["Fe", "1a", 0.9804, 0.9219, 0.52], ["B", "1a", 0.6078, 0.6641, 0.0547], ["B", "1a", 0.8362, 0.5755, 0.5726], ["P", "1a", 0.4982, 0.9347, 0.2516], ["P", "1a", 0.5194, 0.8225, 0.7483], ["P", "1a", 0.9257, 0.4184, 0.8805], ["P", "1a", 0.9403, 0.3085, 0.3673], ["O", "1a", 0.174, 0.3156, 0.9337], ["O", "1a", 0.1976, 0.3664, 0.3227], ["O", "1a", 0.2402, 0.8741, 0.2873], ["O", "1a", 0.274, 0.9292, 0.6962], ["O", "1a", 0.4566, 0.5595, 0.1284], ["O", "1a", 0.4553, 0.0712, 0.1212], ["O", "1a", 0.4573, 0.7682, 0.9256], ["O", "1a", 0.5909, 0.6614, 0.6452], ["O", "1a", 0.6142, 0.987, 0.4029], ["O", "1a", 0.6896, 0.7868, 0.1701], ["O", "1a", 0.7108, 0.3147, 0.889], ["O", "1a", 0.7354, 0.9251, 0.7432], ["O", "1a", 0.7555, 0.4555, 0.455], ["O", "1a", 0.8093, 0.2576, 0.2219], ["O", "1a", 0.855, 0.5811, 0.9803], ["O", "1a", 0.9844, 0.4689, 0.701], ["O", "1a", 0.9907, 0.1713, 0.4977], ["O", "1a", 0.9929, 0.6785, 0.4988]], "relaxed_in": "r²SCAN+U (U = 2.5 eV on Fe)", "before_relaxation": {"source": "a calculated one from the Materials Project", "space_group": "P1", "cell": {"a": 5.373, "b": 8.287, "c": 8.292, "alpha": 89.57, "beta": 87.76, "gamma": 80.34}, "sites": [["Ba", "1a", 0, 0, 0], ["Ba", "1a", 0.4428, 0.2346, 0.6249], ["Mg", "1a", 0.4598, 0.3152, 0.1058], ["Fe", "1a", 0.1999, 0.6203, 0.3009], ["Fe", "1a", 0.982, 0.9171, 0.5195], ["B", "1a", 0.6058, 0.6595, 0.0565], ["B", "1a", 0.8383, 0.5723, 0.5748], ["P", "1a", 0.497, 0.9309, 0.2521], ["P", "1a", 0.522, 0.8186, 0.7484], ["P", "1a", 0.9259, 0.4156, 0.8838], ["P", "1a", 0.9387, 0.3039, 0.3706], ["O", "1a", 0.1743, 0.3116, 0.9355], ["O", "1a", 0.1956, 0.3591, 0.3237], ["O", "1a", 0.2352, 0.876, 0.2859], ["O", "1a", 0.2747, 0.9239, 0.6977], ["O", "1a", 0.4501, 0.557, 0.1271], ["O", "1a", 0.4613, 0.0659, 0.1204], ["O", "1a", 0.4626, 0.7634, 0.9254], ["O", "1a", 0.5922, 0.6597, 0.6441], ["O", "1a", 0.6143, 0.9814, 0.4034], ["O", "1a", 0.6875, 0.7805, 0.1732], ["O", "1a", 0.7108, 0.313, 0.89], ["O", "1a", 0.7368, 0.9213, 0.7431], ["O", "1a", 0.7565, 0.4508, 0.46], ["O", "1a", 0.8025, 0.2551, 0.2267], ["O", "1a", 0.857, 0.574, 0.9891], ["O", "1a", 0.9856, 0.4701, 0.7062], ["O", "1a", 0.9883, 0.1672, 0.5007], ["O", "1a", 0.9947, 0.6729, 0.4992]]}}, "values": {"formation_energy_eV_per_atom": -2.729, "energy_above_hull_meV_per_atom": 10, "band_gap_eV": 3.19, "gap_is_direct": false, "least_direct_gap_eV": 3.56, "density_g_per_cm3": 3.99, "volume_Å3_per_atom": 12.13, "magnetic_order": "ferrimagnetic", "kind_of_order_is_decided_in_this_method": true, "net_moment_μB_per_formula_unit": 0.0, "dimensions_of_bonding": 3, "is_polar": true, "nearest_neighbours_Å": {"B–O": 1.39, "P–O": 1.5, "Fe–O": 1.93, "Mg–O": 1.97, "Ba–O": 2.71}, "neighbours": {"Ba1 and Ba2": "10 O at 2.71 to 3.02 Å [more O from 3.63 Å]", "Mg": "6 O at 1.97 to 2.24 Å [MgO₆ octahedron, uneven bonds, angles 80 to 102°]", "Fe1": "4 O at 1.93 to 2.10 Å [FeO₄ square, angles 85 to 94°]", "Fe2": "6 O at 1.98 to 2.31 Å [FeO₆ octahedron, uneven bonds, angles 81 to 101°]", "B1 and B2": "4 O at 1.39 to 1.52 Å", "P1, P2, P3 and P4": "4 O at 1.50 to 1.58 Å", "O1, O6 and O11": "1 P at 1.52 to 1.54 Å, 1 Mg at 2.03 to 2.15 Å and 2 Ba at 2.77 to 2.99 Å", "O2": "1 P at 1.55 Å, 1 Fe at 2.10 Å, 1 Mg at 2.24 Å and 1 Ba at 2.96 Å", "O3": "1 P at 1.55 Å, 2 Fe at 2.09 and 2.31 Å and 1 Ba at 2.84 Å", "O4, O12 and O17": "1 P at 1.52 to 1.54 Å, 1 Fe at 2.05 to 2.20 Å (P–O–Fe 119 to 139°) and 2 Ba at 2.71 to 3.02 Å", "O5": "1 B at 1.39 Å, 1 Fe at 1.93 Å and 1 Mg at 1.97 Å", "O7, O10, O13 and O16": "1 B at 1.50 to 1.52 Å, 1 P at 1.56 to 1.58 Å (B–O–P 123 to 135°) and 1 Ba at 2.87 to 2.93 Å", "O8 and O15": "1 B at 1.48 to 1.49 Å and 1 P at 1.55 Å (B–O–P 131 to 132°)", "O9": "1 P at 1.51 Å, 1 Fe at 2.20 Å (P–O–Fe 136°) and 1 Ba at 2.77 Å", "O14": "1 P at 1.50 Å, 1 Mg at 2.12 Å and 1 Ba at 2.82 Å", "O18": "1 B at 1.40 Å and 2 Fe at 1.94 and 1.98 Å"}, "shortest_distances_of_other_pairs_Å": {"Fe–Fe": 3.08, "Mg–Fe": 3.08, "Ba–Fe": 3.6, "Ba–Mg": 3.62}, "lowest_mixture_of_other_formulas": [{"formula": "BaBPO5", "space_group": "P3_121", "share_of_atoms": 0.552, "formation_energy_eV_per_atom": -2.999, "structure_is_from": "the Materials Project"}, {"formula": "Fe3(PO4)2", "space_group": "P2_1/c", "share_of_atoms": 0.299, "formation_energy_eV_per_atom": -2.156, "structure_is_from": "the Materials Project"}, {"formula": "Mg3(PO4)2", "space_group": "P2_1/c", "share_of_atoms": 0.149, "formation_energy_eV_per_atom": -2.946, "structure_is_from": "the Materials Project"}], "energy_above_that_mixture_meV_per_atom": 10}, "notes_on_the_results": {"notes": ["Through its 10 O, Ba1 shares a face with 1 Mg, edges with 2 Ba, 1 Mg, 1 Fe and 4 P, and corners with 2 Ba, 2 Fe, 2 B and 2 P. Through its 10 O, Ba2 shares a face with 1 Fe, edges with 2 Ba, 1 Mg, 1 Fe and 4 P, and corners with 2 Ba, 1 Mg, 1 Fe, 2 B and 2 P. Through its 6 O, Mg shares a face with 1 Ba, edges with 2 Ba and 1 Fe, and corners with 1 Ba, 1 B and 5 P. Through its 4 O, Fe1 shares edges with 1 Mg and 1 Fe, and corners with 2 Ba, 2 B and 2 P. Through its 6 O, Fe2 shares a face with 1 Ba, edges with 2 Ba and 1 Fe, and corners with 1 Ba, 1 B and 5 P. Through its 4 O, B1 shares corners with 2 Ba, 1 Mg, 1 Fe and 3 P. Through its 4 O, B2 shares corners with 2 Ba, 2 Fe and 3 P. Through its 4 O, each P shares edges with 2 Ba, and corners with 1 Ba, 0 to 2 Mg, 0 to 3 Fe and 1 to 2 B.", "The formation energy is relative to bcc Ba, hcp Mg, Fe's fitted energy, α-rhombohedral B, black P (measured enthalpies usually start from red P or else from white P, which lies higher) and O₂'s fitted energy.", "Occupations of the d shells' natural orbitals, out of 1 for each spin, with U = 2.5 eV on Fe: Fe1, majority 1.00 × 3, 0.99, 0.97 and minority 0.94, 0.16, 0.05, 0.04, 0.02; Fe2, majority 1.00 × 4, 0.99 and minority 0.99, 0.12, 0.06, 0.04, 0.03.", "The electrons with a U may settle in several states, and this is the lowest that a search found in this cell.", "The band gap runs from the top of the valence bands at the zone-boundary point k = (0.5, 0.5, 0) in the spin of the positive moments to the bottom of the conduction bands at the zone-boundary point k = (0, 0.5, 0.5) in the other. The least direct gap within one spin lies at the zone-boundary point k = (0, 0.5, 0.5). Here k is in the reciprocal axes of the conventional cell."]}, "run_times": {"relaxation_and_ground_state": ["The learned potential PET-OMat, first guess at the structure, which DFT may not use (29 atoms): 14 s on 4 vCPUs (AMD EPYC).", "r²SCAN+U single point, 30 runs: from 15 s (29 atoms, 18 k-points, spin-polarised, light settings) to 2.4 min (58 atoms, 56 k-points, spin-polarised) on 16 vCPUs (AMD EPYC), summing to 20 min.", "r²SCAN+U search for the lowest filling of the orbitals, 2 runs (29 atoms, 8 k-points, spin-polarised, light settings): 46 s to 6.2 min each on 4 vCPUs (AMD EPYC).", "r²SCAN+U relaxation, 3 runs (spin-polarised, 6 steps): from 56 s (29 atoms, 32 k-points) to 79 s (58 atoms, 18 k-points) on 16 vCPUs (AMD EPYC), summing to 3.4 min.", "r²SCAN+U single point with band energies, 2 runs (29 atoms, 112 k-points, spin-polarised): 67 s (bands at 29 k-points) and 1.9 min (bands at 112 k-points) on 16 vCPUs (AMD EPYC).", "Together these used 7.5 vCPU-hours."]}}